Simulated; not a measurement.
{"formula": "BeP2O6", "space_group": "C222_1", "property": "electronic permittivity and Born charges", "method": {"name": "HSE06 perturbation theory, with the ions held, on the structure from r²SCAN", "program": "dft", "known_error": "In our tests of HSE06 on 19 crystals without moments, the electronic permittivity was typically 2% from the measured one, and at worst 35% too low."}, "notes": ["The indices and the reflectance, at normal incidence, hold well below the gap and above the vibrations, and the polarisability is by Clausius and Mossotti's relation. A single permittivity is a mean over directions, and the single index and the reflectance follow from the mean electronic permittivity. The principal indices are listed lowest first, and the birefringence is their spread.", "Tensors have x along a and y in the plane of a and b, and a Born tensor is that of the atom at its site's listed position, with a row for each direction of the field. An element's sites are numbered in the structure's order.", "The structure's stability wasn't tested in HSE06.", "The remaining notes are on the crystal's structure and ground state.", "A real form can lie above another if it is made at high pressure or temperature. DFT can also misrank two forms, as r²SCAN puts rutile above anatase, and hcp Co above bcc.", "The gap in r²SCAN is typically 20 to 30% too narrow, by our tests."], "structure": {"cell": {"a": 10.16, "b": 9.907, "c": 9.063}, "sites": [["Be", "8c", 0.0948, 0.2391, 0.0432], ["P", "4a", 0.9123, 0, 0], ["P", "4b", 0, 0.4446, 0.25], ["P", "8c", 0.2332, 0.3778, 0.7899], ["O", "8c", 0.015, 0.1295, 0.5085], ["O", "8c", 0.0242, 0.3713, 0.1098], ["O", "8c", 0.1173, 0.4559, 0.7112], ["O", "8c", 0.1834, 0.2829, 0.9034], ["O", "8c", 0.1867, 0.0002, 0.3632], ["O", "8c", 0.1856, 0.1795, 0.1706]], "relaxed_in": "r²SCAN", "starting_structure": "a measured one from the Crystallography Open Database"}, "values": {"electronic_permittivity": 2.27, "refractive_index": 1.51, "principal_refractive_indices": [1.498, 1.503, 1.515], "birefringence": 0.017, "reflectance_below_the_gap": 0.041, "electronic_polarisability_Å3_per_formula_unit": 8.08, "electronic_permittivity_tensor": [[2.29, 0, 0], [0, 2.26, 0], [0, 0, 2.24]], "born_charges_e": [{"site": "Be", "mean": 2.24, "tensor": [[2.12, 0.15, 0.11], [0.26, 2.31, -0.21], [-0.02, 0.02, 2.3]]}, {"site": "P1", "mean": 3.55, "tensor": [[3.82, 0, 0], [0, 3.48, 0.67], [0, 0.36, 3.34]]}, {"site": "P2", "mean": 3.61, "tensor": [[3.99, 0, -0.05], [0, 3.74, 0], [-0.71, 0, 3.11]]}, {"site": "P3", "mean": 3.68, "tensor": [[3.91, -0.13, 0.1], [-0.43, 3.45, -0.02], [0, 0.29, 3.66]]}, {"site": "O1", "mean": -1.54, "tensor": [[-1.64, 0.88, -0.09], [0.75, -2.0, 0.16], [-0.15, 0.25, -0.99]]}, {"site": "O2", "mean": -1.51, "tensor": [[-1.17, 0.26, 0.31], [0.27, -1.7, -0.65], [0.35, -0.51, -1.67]]}, {"site": "O3", "mean": -1.71, "tensor": [[-2.47, 1.21, -0.27], [1.06, -1.65, 0.12], [-0.46, 0.24, -1.0]]}, {"site": "O4", "mean": -1.53, "tensor": [[-1.32, -0.3, 0.51], [-0.35, -1.41, 0.62], [0.55, 0.48, -1.86]]}, {"site": "O5", "mean": -1.63, "tensor": [[-1.76, -0.5, 0.83], [-0.46, -1.35, 0.55], [0.88, 0.54, -1.77]]}, {"site": "O6", "mean": -1.58, "tensor": [[-1.58, 0.39, -0.75], [0.46, -1.27, 0.59], [-0.72, 0.5, -1.9]]}]}, "ground_state": {"method": "r²SCAN", "program": "dft", "energy_above_hull_meV_per_atom": 11, "magnetic_order": "none"}, "notes_on_the_results": {"notes": ["The remaining notes are on the crystal's structure and ground state.", "The crystal lies 11 meV per atom above another structure of this formula, a measured one (COD 1007017) in space group P2_1/c."]}, "run_times": {"this_property": ["HSE06 single point (36 atoms, 8 k-points): 27 s on 16 vCPUs (AMD EPYC).", "HSE06 DFPT permittivity and Born charges with their ground state (36 atoms, 8 k-points, further k-points of its own for the field's response): 1.9 min on 16 vCPUs (AMD EPYC).", "Together these used 38 vCPU-minutes."]}}